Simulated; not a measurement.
{"formula": "La2GeSi3", "space_group": "Imm2", "property": "orbital make-up of the electronic states", "method": {"name": "r²SCAN, with Löwdin's projections of the states", "program": "our DFT code", "known_error": "In our tests on 61 crystals, our DFT code and VASP agreed within 0.05 eV on a centre and 1 point on a share nine times in ten, but another choice of orbitals often changes a share by 10 to 60% of itself, and typically moves a centre by 0.1 eV, or by 0.3 for an early metal's d and 0.7 for a metal's p."}, "notes": ["Our DFT code projects the states on free atoms' orbitals, made orthogonal by Löwdin's method, and our own script averages over energy, so counts and shares are approximate.", "A shell's centre is the mean energy of the middle 80% of its filled states, over all its element's atoms, and its marks are the means around their 10% and 90% points. Its count includes its share of the bonds, so a formally empty shell has one too.", "Energies are from the Fermi level, and states are counted down to −12 eV, or −17 for La 5d, Ge 4s, Ge 4p and Si 3p. A shell may have gaps between its marks, so its centre is a mean and needn't be a level. Weight in a distant band can pull a mark far out, and the centre too.", "Densities of states are of both spins, and are converged to about 5%, except beside narrow peaks and in dips. Those at the Fermi level are averaged over about 0.1 eV, so beside a steep edge they take in its tail.", "The rest of the states lies in shells that aren't named, such as most elements' outer s, or in no orbital, as between the atoms. Most metals' empty p shells aren't projected on, so their neighbours' counts and shares take in part of that weight.", "The d shell of La is wide enough to take in part of the neighbours' states, so its weight in the filled states and at the Fermi level can be too high.", "The f shell of La is empty in the free atom, so its count is mixed in from other states, and its weight in the filled states and at the Fermi level depends much on the projection."], "structure": {"cell": {"a": 4.352, "b": 4.439, "c": 13.902}, "sites": [["La", "2a", 0, 0, 0], ["La", "2b", 0, 0.5, 0.2522], ["Ge", "2a", 0, 0, 0.5855], ["Si", "2a", 0, 0, 0.4129], ["Si", "2b", 0, 0.5, 0.668], ["Si", "2b", 0, 0.5, 0.8358]], "relaxed_in": "r²SCAN", "starting_structure": "a calculated one from the Open Quantum Materials Database"}, "values": {"filled_shells": {"La 5d": {"electrons_per_atom": 2.2, "centre_eV": -2.72, "lower_mark_eV": -8.4, "upper_mark_eV": -0.5}, "La 4f": {"electrons_per_atom": 0.2, "centre_eV": -1.56, "lower_mark_eV": -5.7, "upper_mark_eV": -0.1}, "Ge 4s": {"electrons_per_atom": 1.3, "centre_eV": -9.2, "lower_mark_eV": -11.2, "upper_mark_eV": -2.7}, "Ge 4p": {"electrons_per_atom": 2.8, "centre_eV": -3.7, "lower_mark_eV": -7.9, "upper_mark_eV": -1.4}, "Si 3p": {"electrons_per_atom": 2.7, "centre_eV": -3.76, "lower_mark_eV": -8.2, "upper_mark_eV": -1.4}}, "states_at_the_fermi_level_per_eV_per_atom": 0.47, "mean_states_per_eV_per_atom_in_ranges_from_the_fermi_level": {"−1.5 to 0 eV": 0.32, "−0.3 to 0 eV": 0.46, "0 to 0.3 eV": 0.47, "0 to 1.5 eV": 0.65}, "shares_at_the_fermi_level_percent": {"La 5d": 36, "Si 3p": 24, "La 4f": 11, "Ge 4p": 8, "Ge 4s": 4, "the rest": 17}, "states_at_the_fermi_level_per_eV_per_atom_of_its_element": {"La 5d": 0.5, "La 4f": 0.15, "Ge 4s": 0.12, "Ge 4p": 0.23, "Si 3p": 0.22}}, "ground_state": {"method": "r²SCAN", "program": "our DFT code", "energy_above_hull_meV_per_atom": 15, "magnetic_order": "none"}, "notes_on_the_results": {"notes": ["Within 1.5 eV of the Fermi level the density of states, per eV and atom and averaged over about 0.1 eV, is highest (0.94) at +1.00 eV. Within 1.5 eV of the Fermi level it is lowest (0.24) at −1.20 eV."]}, "run_times": {"this_property": ["Our DFT code, r²SCAN single point with density of states (6 atoms, 9×9×9 k-mesh, 16×16×16 k-mesh for the density of states): 40 s on 16 vCPUs (AMD EPYC)."]}}